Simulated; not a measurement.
{"formula": "YScCr2B8", "space_group": "Pmc2_1", "property": "magnetic ground state among collinear orders", "method": {"name": "r²SCAN", "program": "dft", "known_error": "On metals of V to Ni other than oxides and halides in our tests, it told rightly whether a magnet has a net moment or is an antiferromagnet in 82 of 96, made strong magnets' net moments 14% too large on average, and gave moments to 13 of 22 that have no magnetic order. Its competing phases and elements may have used any of our builds. Put on one zero, their energies agreed within 0.13 meV per atom in nine of ten, but about one magnetic run in fifty ended in another state."}, "notes": ["The moments are spins alone, and a site's is that within a sphere whose radius is about 0.4 of its atom's shortest bond.", "A label such as Cr1 counts that element's sites, in the structure's order.", "r²SCAN puts the magnetic metals Cr, Fe and Co too low in energy beside many of their compounds, so one that has been made can seem unstable, most of all where that element is among its competing phases.", "Plain r²SCAN's moments in the antiferromagnetic metals that we tested were about right where the measured ones are large, but 1 to 2 μB too high where those are about 2 μB or less. Plain r²SCAN also gives moments, small or large, to many metals that have no magnetic order."], "caution": "Some of these results are doubtful; see the notes after them.", "values": {"magnetic_order": "antiferromagnetic", "kind_of_order_is_decided_in_this_method": true, "net_moment_μB_per_formula_unit": 0.0, "site_moments_μB": {"Cr1": [1.54, -1.54], "Cr2": [1.56, -1.56]}, "list_of_orders": [{"order": "the ground state's order (spins opposed in all of the Cr1–Cr2 pairs at 2.38 Å, all of the Cr2–Cr2 pairs at 4.73 Å and all of the Cr1–Cr1 pairs at 4.88 Å)", "energy_meV_per_magnetic_atom": -189}, {"order": "spins opposed in all of the Cr1–Cr2 pairs at 2.38 Å, all of the Cr2–Cr2 pairs at 4.73 Å and none of the Cr1–Cr1 pairs at 4.88 Å", "energy_meV_per_magnetic_atom": -165}, {"order": "spins opposed in all of the Cr1–Cr2 pairs at 2.38 Å, none of the Cr2–Cr2 pairs at 4.73 Å and all of the Cr1–Cr1 pairs at 4.88 Å", "energy_meV_per_magnetic_atom": -162}, {"order": "parallel spins (0.7 μB on Cr)", "energy_meV_per_magnetic_atom": 0}]}, "structure": {"cell": {"a": 3.388, "b": 11.346, "c": 5.879}, "sites": [["Y", "2a", 0, 0.1001, 0], ["Sc", "2a", 0, 0.4019, 0.2496], ["Cr", "2a", 0, 0.1708, 0.4971], ["Cr", "2a", 0, 0.3369, 0.7522], ["B", "2b", 0.5, 0.0602, 0.649], ["B", "2b", 0.5, 0.0669, 0.342], ["B", "2b", 0.5, 0.2064, 0.7371], ["B", "2b", 0.5, 0.2223, 0.2607], ["B", "2b", 0.5, 0.2858, 0.9897], ["B", "2b", 0.5, 0.3015, 0.5089], ["B", "2b", 0.5, 0.4372, 0.9125], ["B", "2b", 0.5, 0.4455, 0.603]], "relaxed_in": "r²SCAN", "starting_structure": "a calculated one from the Open Quantum Materials Database"}, "ground_state": {"method": "r²SCAN", "program": "dft", "energy_above_hull_meV_per_atom": 8}, "notes_on_the_results": {"notes": ["By their coarse meshes of k-points, the list's energies can be several meV off.", "Spins are opposed in all of the Cr1–Cr2 pairs at 2.41 Å and in none of the Cr1–Cr1 pairs at 3.39 Å. The spins form alternating (010) layers, 1.9 to 3.9 Å apart.", "This is the lowest state found from 27 collinear starts. The list's distances and energies, per Cr, are from rougher runs with fewer k-points, on the structure relaxed from parallel spins. With the two compared states relaxed and with the full k-points, this state lies 196 meV per Cr below parallel spins. The list leaves out further states, from −144 up."]}}